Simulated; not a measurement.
{"material": "amorphous SiO₂/largely crystalline HfO₂ with an oxide layer of 75% Th and 25% Mo", "family": "dipole layers between amorphous silica and largely crystalline hafnia", "design": {"dopant": "Mo", "codopant": "Th", "share": 75}, "added_cations_1e14_per_cm2": {"Mo": 1.81, "Th": 5.44}, "method": "Learned potentials made this structure. NEP89 quenched the two films, and PET-MAD relaxed them, and then, with every mass set to 25 u, melted the middle of the stack at 5000 K, held it at 3200 K for 4.5 ps, cooled it to 1400 K in 9 ps and then to 100 K, and relaxed it. r²SCAN at 500 eV (PAW, Γ point, dipole correction) then relaxed it for up to 12 steps, towards 0.12 eV/Å. Atoms tagged 0 stayed where the potentials put them, and those tagged 2 moved as one body. The undoped stacks' and crystalline oxides' values were calculated beforehand in the DFT code, with the same PAW files. A threshold shift is the vacuum step of a blank, which is the same stack with a layer of HfO₂, less this stack's.", "check_against_measurements": "This method missed its check: for six elements, differences between mean shifts were 0.32 V off, where 0.25 was allowed and predicting no change gives 0.44. That supports a large change's direction, and not its size. The other quantities are unchecked. No measured shift was compared for Mo. No measured shift was compared for Th.", "limits": "There is no silicon channel, gate metal or fixed charge, and the layer was put at the interface by hand. The potentials have no explicit long-range electrostatics. PET-MAD's energies favour large dipoles more than r²SCAN's do, so it probably exaggerates differences between layers. The slab's free faces can set its gap. The melt's height is fixed by an assumed volume for each oxide, which the added thickness mostly repeats.", "note": "This is one small glass. Its step scatters from glass to glass by 0.6 to 1.2 V, depending on the layer, so only the mean of many is a prediction. A state's shares are as the DFT code divides it among the atoms, and another division would give other shares.", "zero_of_the_shifts": "The blank only adds HfO₂ to HfO₂, which should shift nothing, yet its vacuum step lies 0.26 ± 0.05 V from that of the stack with no layer, for an unknown cause. So the zero of these shifts is unsure by about that much, and those from the blank were mostly more negative than the measured ones.", "threshold_shift_of_all_cells_V": {"mean": -0.302, "standard_error": 0.068, "cells": 125, "mean_from_the_stack_with_no_layer": -0.033}, "r2SCAN": {"vacuum_step_hafnia_less_silica_eV": -0.851, "slab_gap_eV": 3.264, "highest_filled_state_shares": {"O": 0.96, "Si": 0.0, "Hf": 0.04, "Th": 0.0, "Mo": 0.0}, "lowest_empty_state_shares": {"O": 0.4, "Si": 0.0, "Hf": 0.03, "Th": 0.04, "Mo": 0.53}, "threshold_shift_V": -0.147, "largest_force_left_eV_per_angstrom": 1.148, "dopants": {"Mo": {"effective_coordination_number": 3.93, "oxygen_bond_angstrom": 1.769, "share_of_its_oxygens_on_Si": 0.0, "share_of_its_oxygens_on_Hf": 0.25}, "Th": {"effective_coordination_number": 6.07, "oxygen_bond_angstrom": 2.349, "share_of_its_oxygens_on_Si": 0.29, "share_of_its_oxygens_on_Hf": 0.5}}, "Si_O_Si_bridges": 44, "oxygens_on_one_Si": 8, "O_O_bonds": 0}, "structure_from_the_learned_potentials": {"cell_angstrom": [10.5, 10.5, 30.0], "elements": "O O Si Si Si Si O Si O O O Si O O O O O O O O Si Si Si Si O O O O O O O Si O O O O O O Si O Si O O O Si Si Si Si O O Si Si Si O O O Si O O O O O O Si Si Si O O O O O O Hf O O O Hf O Hf O O Hf Hf O Hf O O O O Hf O Hf Hf O O O O O O O O O O O O O O O O Hf O O Hf Hf O Hf O O O O Hf Hf Hf O Hf Hf Hf Hf O O O O O O Hf O O O O Hf Hf O O Hf Th O O Mo Th O O Th O Mo O O O O Th O O O O O O Th O Th O O", "tags": "01000011111001110101001001000010001001101101101111101111101100010011000011211122222122212221112211222121211111121222211212121221121122211211212111111111111111111111111111", "positions_angstrom": [[1.488, 1.186, 6.967], [3.629, 1.428, 9.913], [5.208, 3.607, 6.311], [2.001, 6.512, 8.532], [0.108, 1.765, 7.661], [2.524, 10.424, 6.741], [0.417, 3.98, 11.194], [8.114, 1.222, 11.918], [4.041, 3.033, 11.784], [5.922, 9.245, 12.801], [7.137, 2.489, 11.943], [10.142, 4.735, 7.961], [2.964, 9.984, 8.26], [9.34, 8.858, 10.533], [4.686, 9.687, 10.29], [8.242, 0.737, 13.418], [0.076, 7.246, 5.167], [10.042, 8.5, 13.142], [6.92, 10.474, 6.179], [1.185, 4.029, 16.391], [5.449, 0.636, 6.513], [6.545, 5.991, 6.452], [4.449, 4.581, 11.783], [3.738, 6.014, 6.176], [5.057, 3.62, 7.927], [6.792, 3.969, 9.893], [7.717, 6.801, 5.697], [5.443, 2.107, 5.834], [2.614, 6.814, 5.343], [1.752, 9.341, 5.809], [2.398, 6.939, 10.008], [5.653, 4.68, 8.99], [9.348, 0.839, 7.152], [1.266, 7.563, 7.536], [6.732, 8.25, 10.537], [9.539, 5.99, 7.141], [3.376, 6.123, 7.761], [4.085, 7.819, 11.788], [9.754, 5.093, 10.817], [9.103, 8.836, 6.282], [5.402, 8.747, 11.356], [0.292, 1.926, 9.253], [10.342, 3.314, 7.181], [9.609, 1.682, 11.511], [7.128, 4.012, 11.473], [9.23, 7.217, 6.096], [3.289, 1.668, 11.476], [6.406, 9.104, 14.346], [4.539, 5.083, 10.179], [9.266, 4.679, 9.325], [0.347, 2.375, 10.801], [4.172, 0.146, 9.138], [2.446, 7.631, 11.454], [8.512, 4.782, 11.79], [10.28, 6.578, 11.138], [1.342, 8.844, 11.296], [10.333, 8.173, 11.611], [7.96, 9.428, 8.376], [1.646, 1.744, 11.482], [7.559, 0.215, 10.757], [6.523, 4.466, 5.885], [3.907, 4.44, 5.748], [3.986, 0.092, 5.994], [7.893, 9.311, 10.005], [1.427, 7.761, 5.919], [8.323, 10.082, 6.95], [5.984, 4.794, 12.298], [6.076, 5.297, 21.172], [5.176, 6.732, 5.986], [1.083, 5.178, 8.572], [6.45, 5.825, 8.103], [5.37, 0.556, 8.133], [7.386, 6.961, 20.674], [4.502, 3.701, 20.13], [7.569, 4.141, 23.01], [2.814, 7.686, 20.387], [6.588, 3.879, 19.653], [9.178, 0.225, 21.164], [7.57, 7.922, 24.389], [0.574, 6.675, 22.808], [4.069, 4.146, 23.02], [5.82, 5.257, 23.294], [4.068, 7.924, 24.395], [2.187, 6.322, 15.701], [5.82, 0.013, 23.302], [0.57, 4.146, 23.02], [9.319, 1.376, 24.782], [7.113, 5.788, 18.95], [2.318, 1.38, 24.79], [4.069, 2.676, 24.413], [5.82, 1.378, 24.78], [0.631, 10.136, 17.233], [0.538, 10.339, 20.599], [5.449, 7.659, 20.493], [2.32, 9.073, 24.826], [2.319, 3.825, 24.833], [9.342, 4.945, 17.634], [2.303, 5.308, 21.201], [9.316, 3.821, 24.831], [0.572, 9.4, 23.01], [4.062, 1.427, 22.827], [9.794, 2.045, 16.75], [2.318, 6.63, 24.773], [6.9, 2.965, 15.19], [7.568, 1.423, 22.824], [9.356, 6.174, 20.678], [2.276, 9.168, 18.0], [1.098, 2.577, 14.034], [3.988, 6.192, 18.493], [9.577, 7.914, 15.1], [5.968, 3.535, 17.766], [4.058, 6.676, 22.809], [8.154, 1.092, 19.542], [0.571, 7.923, 24.394], [5.822, 9.069, 24.821], [2.32, 0.019, 23.307], [7.57, 9.396, 23.003], [0.814, 3.179, 19.006], [10.059, 6.053, 14.537], [4.068, 9.4, 23.01], [4.399, 1.723, 20.643], [0.569, 2.676, 24.414], [4.093, 5.961, 20.515], [9.321, 6.626, 24.762], [0.9, 6.733, 20.692], [9.32, 5.256, 23.294], [2.319, 5.263, 23.298], [4.158, 9.27, 20.086], [5.226, 9.15, 18.347], [5.823, 3.822, 24.832], [0.149, 8.032, 16.976], [2.499, 0.067, 21.122], [5.818, 6.629, 24.76], [0.571, 1.428, 22.827], [7.569, 2.674, 24.41], [3.895, 0.742, 19.023], [8.442, 2.996, 19.332], [9.318, 9.066, 24.82], [0.909, 6.257, 18.728], [2.376, 7.125, 17.548], [9.321, 0.013, 23.303], [6.37, 1.912, 20.182], [7.568, 6.669, 22.806], [9.379, 6.879, 18.253], [6.036, 7.274, 17.436], [5.056, 5.262, 15.716], [5.875, 10.349, 15.264], [5.489, 3.57, 16.057], [1.522, 0.439, 13.866], [0.225, 8.522, 20.126], [7.963, 9.075, 14.704], [1.216, 4.766, 14.136], [5.921, 7.672, 14.893], [10.468, 3.53, 17.574], [10.364, 0.5, 18.864], [10.195, 10.04, 15.444], [1.938, 0.743, 16.265], [5.371, 10.416, 21.171], [8.116, 0.881, 15.619], [4.223, 2.387, 15.866], [4.011, 7.947, 16.536], [8.028, 8.115, 19.175], [7.656, 0.457, 17.753], [3.463, 0.608, 12.651], [1.918, 6.947, 12.81], [3.768, 7.209, 14.341], [2.918, 9.368, 14.649], [3.996, 10.387, 16.74], [8.236, 7.21, 16.594], [3.545, 5.166, 12.978]]}, "structure_after_r2SCAN": {"cell_angstrom": [10.5, 10.5, 30.0], "elements": "O O Si Si Si Si O Si O O O Si O O O O O O O O Si Si Si Si O O O O O O O Si O O O O O O Si O Si O O O Si Si Si Si O O Si Si Si O O O Si O O O O O O Si Si Si O O O O O O Hf O O O Hf O Hf O O Hf Hf O Hf O O O O Hf O Hf Hf O O O O O O O O O O O O O O O O Hf O O Hf Hf O Hf O O O O Hf Hf Hf O Hf Hf Hf Hf O O O O O O Hf O O O O Hf Hf O O Hf Th O O Mo Th O O Th O Mo O O O O Th O O O O O O Th O Th O O", "tags": "01000011111001110101001001000010001001101101101111101111101100010011000011211122222122212221112211222121211111121222211212121221121122211211212111111111111111111111111111", "positions_angstrom": [[1.488, 1.186, 6.967], [3.526, 1.404, 9.858], [5.208, 3.607, 6.311], [2.001, 6.512, 8.532], [0.108, 1.765, 7.661], [2.524, 10.424, 6.741], [0.228, 3.995, 11.231], [8.256, 1.188, 11.896], [4.522, 2.685, 11.804], [5.951, 9.181, 12.771], [7.458, 2.582, 11.992], [10.142, 4.735, 7.961], [2.964, 9.984, 8.26], [9.374, 8.928, 10.531], [4.731, 9.71, 10.288], [8.379, 0.524, 13.324], [0.076, 7.246, 5.167], [10.165, 8.335, 13.064], [6.92, 10.474, 6.179], [1.17, 3.487, 16.325], [5.449, 0.636, 6.513], [6.545, 5.991, 6.452], [4.449, 4.322, 11.73], [3.738, 6.014, 6.176], [5.057, 3.62, 7.927], [6.774, 3.962, 9.916], [7.717, 6.801, 5.697], [5.443, 2.107, 5.834], [2.614, 6.814, 5.343], [1.752, 9.341, 5.809], [2.453, 6.974, 9.954], [5.653, 4.68, 8.99], [9.348, 0.839, 7.152], [1.266, 7.563, 7.536], [6.779, 8.261, 10.494], [9.539, 5.99, 7.141], [3.376, 6.123, 7.761], [4.165, 7.74, 11.691], [9.675, 5.156, 10.767], [9.103, 8.836, 6.282], [5.44, 8.722, 11.318], [0.354, 1.958, 9.241], [10.342, 3.314, 7.181], [9.802, 1.487, 11.48], [7.136, 4.064, 11.493], [9.23, 7.217, 6.096], [3.327, 1.616, 11.45], [6.422, 8.751, 14.259], [4.472, 4.926, 10.165], [9.225, 4.66, 9.289], [0.403, 2.416, 10.788], [4.172, 0.146, 9.138], [2.523, 7.624, 11.402], [8.394, 5.043, 11.722], [10.314, 6.611, 10.926], [1.4, 8.842, 11.258], [10.384, 8.143, 11.505], [7.96, 9.428, 8.376], [1.826, 2.212, 11.489], [7.577, 0.278, 10.713], [6.523, 4.466, 5.885], [3.907, 4.44, 5.748], [3.986, 0.092, 5.994], [7.916, 9.353, 10.001], [1.427, 7.761, 5.919], [8.323, 10.082, 6.95], [5.924, 4.763, 12.307], [6.178, 4.432, 20.926], [5.176, 6.732, 5.986], [1.083, 5.178, 8.572], [6.45, 5.825, 8.103], [5.37, 0.556, 8.133], [7.424, 6.102, 20.434], [4.614, 2.936, 19.798], [7.65, 3.231, 22.751], [2.814, 6.812, 19.969], [6.724, 3.095, 19.32], [9.263, -0.756, 20.955], [7.651, 7.012, 24.13], [0.656, 5.765, 22.549], [4.151, 3.237, 22.761], [5.901, 4.348, 23.034], [4.149, 7.015, 24.136], [2.24, 5.761, 15.561], [5.901, -0.897, 23.043], [0.651, 3.236, 22.76], [9.4, 0.466, 24.523], [6.988, 5.03, 18.664], [2.4, 0.471, 24.53], [4.15, 1.767, 24.154], [5.901, 0.468, 24.52], [0.634, 9.646, 17.121], [0.621, 9.316, 20.392], [5.469, 6.821, 20.309], [2.401, 8.163, 24.567], [2.401, 2.915, 24.573], [9.288, 4.347, 17.438], [2.4, 4.45, 20.928], [9.397, 2.911, 24.572], [0.654, 8.49, 22.75], [4.143, 0.518, 22.567], [9.948, 1.421, 16.729], [2.399, 5.721, 24.514], [6.918, 2.439, 14.877], [7.649, 0.513, 22.565], [9.382, 5.293, 20.424], [2.252, 8.59, 17.883], [0.77, 2.019, 13.999], [4.064, 5.452, 18.196], [9.59, 7.48, 14.929], [6.108, 2.596, 17.459], [4.139, 5.766, 22.55], [8.362, 0.339, 19.418], [0.653, 7.013, 24.135], [5.903, 8.159, 24.562], [2.401, -0.891, 23.048], [7.651, 8.486, 22.744], [0.866, 2.748, 18.973], [10.115, 5.682, 14.276], [4.149, 8.49, 22.75], [4.594, 0.986, 20.454], [0.65, 1.766, 24.155], [4.184, 5.087, 20.202], [9.402, 5.716, 24.502], [0.929, 5.755, 20.376], [9.401, 4.347, 23.034], [2.4, 4.353, 23.039], [4.217, 8.458, 19.938], [5.254, 8.472, 18.206], [5.904, 2.913, 24.573], [0.168, 7.53, 16.769], [2.549, -0.96, 20.922], [5.899, 5.719, 24.501], [0.652, 0.518, 22.568], [7.651, 1.764, 24.151], [3.933, 0.057, 18.916], [8.592, 2.28, 19.131], [9.399, 8.156, 24.56], [0.946, 5.478, 18.38], [2.46, 6.51, 17.444], [9.402, -0.897, 23.043], [6.52, 1.142, 19.952], [7.649, 5.76, 22.546], [9.48, 6.315, 17.992], [6.099, 6.624, 17.214], [5.245, 4.757, 15.63], [5.954, 9.913, 15.313], [5.538, 3.0, 15.81], [1.482, -0.044, 13.805], [0.186, 7.558, 19.749], [7.995, 8.698, 14.534], [1.185, 4.179, 14.111], [5.907, 7.289, 14.651], [10.485, 2.981, 17.538], [10.536, -0.109, 18.873], [10.225, 9.583, 15.325], [1.974, 0.221, 16.195], [5.484, 9.61, 20.944], [8.206, 0.449, 15.522], [4.196, 1.942, 15.527], [4.027, 7.393, 16.392], [8.005, 7.306, 18.954], [8.014, -0.333, 17.638], [3.288, 0.395, 12.472], [2.002, 6.861, 12.685], [3.73, 6.766, 14.186], [3.027, 8.964, 14.546], [3.998, 9.815, 16.664], [8.28, 6.66, 16.349], [3.352, 4.73, 12.826]]}, "run_times": ["melt and quench of 2 cells with the learned potential PET-MAD, 64 runs (170 atoms): 2,316 to 6,025 s each on 4 vCPUs (AMD EPYC, Intel Xeon).", "r²SCAN relaxation, 127 runs (170 atoms): 137 to 1,621 s each on 16 vCPUs (AMD EPYC, Intel Xeon).", "HSE06 single point, 4 runs (170 atoms): 528 to 2,302 s each on 16 vCPUs (AMD EPYC, Intel Xeon)."]}